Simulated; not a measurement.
{"formula": "Na2Tl3AgCl6", "space_group": "C2/m", "property": "Bader charges", "method": {"name": "r²SCAN+rVV10, with Bader's analysis of the density", "program": "our DFT code", "known_error": "In our tests on over 100 crystals, our DFT code's and VASP's mean charges of an element differed by 0.01 e in the median, and by about 0.3 e at most, in perchlorates, where our DFT code's match a calculation with all the electrons."}, "notes": ["A Bader charge is not an oxidation state: in a salt it's usually smaller, and in an alloy it also counts how the atoms share the space.", "Our own script averages the atoms' charges, and gives any maximum of the density on a bond between two like atoms of a non-metal or metalloid to those atoms.", "The values leave out spin–orbit coupling.", "The remaining notes are on the crystal's structure and ground state.", "r²SCAN+rVV10 puts Cu's and Ag's filled d levels too high, so such a compound's gap is typically 1 to 2 eV too narrow, and can close.", "With spin–orbit coupling a gap in r²SCAN+rVV10 is usually too narrow, so it needn't be nearer the real one than the gap without."], "structure": {"cell": {"a": 7.071, "b": 12.243, "c": 7.595, "beta": 108.09}, "sites": [["Na", "4g", 0, 0.1667, 0], ["Tl", "2c", 0, 0, 0.5], ["Tl", "4h", 0, 0.3333, 0.5], ["Ag", "2b", 0, 0.5, 0], ["Cl", "4i", 0.238, 0, 0.2094], ["Cl", "8j", 0.2353, 0.3343, 0.2086]], "relaxed_in": "r²SCAN+rVV10", "starting_structure": "a calculated one from the Alexandria database"}, "values": {"mean_charges_e": {"Na": 0.88, "Tl": 0.71, "Ag": 0.62, "Cl": -0.75}, "mean_basin_volumes_Å3": {"Na": 9.2, "Tl": 30.1, "Ag": 20.0, "Cl": 30.6}}, "ground_state": {"method": "r²SCAN+rVV10", "program": "our DFT code", "energy_above_hull_meV_per_atom": 40, "magnetic_order": "none"}, "run_times": {"this_property": ["Our DFT code, r²SCAN+rVV10 single point with Bader charges (12 atoms, 135 k-points): 11 s on 16 vCPUs (Intel Xeon)."]}}